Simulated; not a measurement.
{"formula": "BaTeF6", "space_group": "Fdd2", "property": "band gap", "method": {"name": "HSE06, without phonons or spin–orbit coupling, but for the values that name the coupling", "program": "dft"}, "notes": ["The change that spin–orbit coupling makes to the gap is from HSE06 made self-consistent with it.", "HSE06's band edges weren't searched for again with the coupling, so its gap with that may really be narrower.", "Coordinates of k are in the reciprocal axes of the conventional cell."], "caution": "The crystal's structure or ground state is in some doubt; see the notes after the results.", "values": {"band_gap_eV": 7.11, "gap_type": "indirect", "valence_top_at": "zone-boundary point k = (0, 1, 0)", "conduction_bottom_at": "Γ", "least_direct_gap_eV": 7.15, "least_direct_gap_at": "Γ", "band_gap_with_spin_orbit_eV": 6.91, "gap_type_with_spin_orbit": "direct, or nearly so", "least_direct_gap_with_spin_orbit_eV": 6.91}, "structure": {"cell": {"a": 15.105, "b": 15.254, "c": 8.956}, "sites": [["Ba", "16b", 0.0766, 0.116, 0], ["Te", "16b", 0.1061, 0.1433, 0.5613], ["F", "16b", 0.0053, 0.1584, 0.7067], ["F", "16b", 0.0186, 0.3932, 0.7512], ["F", "16b", 0.0848, 0.2657, 0.4949], ["F", "16b", 0.0831, 0.4482, 0.4594], ["F", "16b", 0.0901, 0.4572, 0.9697], ["F", "16b", 0.1096, 0.2992, 0.9553]], "relaxed_in": "r²SCAN", "starting_structure": "a measured one from the Crystallography Open Database"}, "ground_state": {"method": "r²SCAN", "program": "dft", "energy_above_hull_meV_per_atom": 0, "band_gap_eV": 6.03, "band_gap_with_spin_orbit_eV": 5.83, "magnetic_order": "none"}, "notes_on_the_results": {"notes": ["The remaining notes are on the crystal's structure and ground state.", "The ground state's band edges weren't searched for again with spin–orbit coupling, so its gap with that may be too wide."], "on_the_method": {"known_error": "In our tests on 19 halides to which it gave over 6 eV, HSE06 was 2 eV narrower than the measured gap on average."}}, "run_times": {"this_property": ["HSE06 single point with band energies, 2 runs (32 atoms): 36 s (2×2×2 k-mesh, bands at 2 k-points) and 95 s (3×3×3 k-mesh, bands at 4 k-points) on 16 vCPUs (AMD EPYC).", "HSE06+SOC single point with band energies (32 atoms, 2×2×2 k-mesh, bands at 2 k-points): 3.2 min on 32 vCPUs (AMD EPYC).", "Together these used 2.3 vCPU-hours."]}}